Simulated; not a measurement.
{"formula": "Ce2US5", "space_group": "Pnma", "property": "relaxed structure and formation energy", "method": {"name": "r²SCAN", "program": "dft", "known_error": "On compounds of Pa to Cm in our tests, with or without rVV10, it missed over 50 measured formation enthalpies by 0.07 to 0.08 eV per atom and 147 volumes by 2.2% on average."}, "notes": ["A learned potential took the relaxation's first steps, and DFT finished it. No distortion of lower symmetry was looked for, except any that an order of spins or orbitals brings, so the crystal may be unstable against one.", "The values with spin–orbit coupling rest on a further run, with no atom moved and the spins started along c. All the others leave it out. With Pa to Cm we haven't tested the coupling's effect on the formation energy against measurement, and it can differ much between functionals and between programs.", "The hull is built from a list of measured and predicted phases of these elements, in the same method. Most of those were relaxed by a learned potential and then loosely by DFT, which in a few left the potential's cell as it was.", "In our tests the cohesive energies of Th to Cm missed by up to 1 eV per atom.", "A label such as S1 counts that element's sites, in the structure's order.", "The formation energy is relative to fcc Ce, α-U and orthorhombic S₈.", "Our list of phases has no other structure of this formula, so none was compared.", "r²SCAN leaves the 4f electron of trivalent Ce at the Fermi level, which can make an insulator a metal. A partly filled 4f shell has several states in r²SCAN, and a calculation can end in one that is up to 0.1 eV per atom above the lowest.", "A partly filled 5f shell has several states in r²SCAN, and a calculation can end in one that is up to 0.1 eV per atom above the lowest, with another gap and another ranking of the magnetic orders.", "The moments on uranium are the spins alone, without the orbital moment, which opposes the spin and is usually as large or larger. The real moments on uranium, and their order, may be quite different, or they may vanish.", "Uranium has no stable isotope, so this crystal is radioactive.", "With spin–orbit coupling a gap in r²SCAN is usually too narrow, so it needn't be nearer the real one than the gap without.", "r²SCAN can choose the wrong magnetic order, or give one to a crystal that really has none.", "The moment on Ce is the spin alone, without the orbital moment, which opposes the spin and is usually larger."], "structure": {"cell": {"a": 11.921, "b": 8.212, "c": 7.551}, "sites": [["Ce", "8d", 0.1759, 0.0004, 0.0267], ["U", "4c", 0.009, 0.25, 0.5707], ["S", "4c", 0.0005, 0.25, 0.9554], ["S", "4c", 0.1873, 0.25, 0.3342], ["S", "4c", 0.2856, 0.25, 0.8076], ["S", "8d", 0.0938, 0.5397, 0.6633]], "relaxed_in": "r²SCAN", "before_relaxation": {"source": "a calculated one from the Materials Project", "space_group": "Pnma", "cell": {"a": 11.904, "b": 8.205, "c": 7.542}, "sites": [["Ce", "8d", 0.1757, 0.0005, 0.0292], ["U", "4c", 0.0089, 0.25, 0.5699], ["S", "4c", 0.0006, 0.25, 0.9551], ["S", "4c", 0.1879, 0.25, 0.3354], ["S", "4c", 0.2859, 0.25, 0.8091], ["S", "8d", 0.0934, 0.5395, 0.6646]]}}, "values": {"formation_energy_eV_per_atom": -2.241, "energy_above_hull_meV_per_atom": 0, "cohesive_energy_eV_per_atom": 5.76, "band_gap_eV": 0.17, "gap_is_direct": true, "least_direct_gap_eV": 0.17, "density_g_per_cm3": 6.1, "volume_Å3_per_atom": 23.1, "magnetic_order": "ferromagnetic", "kind_of_order_is_decided_in_this_method": true, "net_moment_μB_per_formula_unit": 4.0, "formation_energy_with_spin_orbit_eV_per_atom": -2.248, "band_gap_with_spin_orbit_eV": 0.0, "dimensions_of_bonding": 3, "is_polar": false, "nearest_neighbours_Å": {"U–S": 2.68, "Ce–S": 2.93}, "neighbours": {"Ce": "8 S at 2.93 to 3.10 Å [1 more S at 3.99 Å]", "U": "7 S at 2.68 to 2.91 Å [1 more S at 3.75 Å]", "S1": "1 U at 2.91 Å and 4 Ce (2 at 2.94 and 2 at 2.98 Å)", "S2": "1 U at 2.78 Å and 4 Ce (2 at 3.00 and 2 at 3.10 Å)", "S3": "1 U at 2.82 Å and 4 Ce (2 at 2.94 and 2 at 2.99 Å)", "S4": "2 U at 2.68 and 2.76 Å and 2 Ce at 2.93 and 2.95 Å"}, "lowest_mixture_of_other_formulas": [{"formula": "Ce3S5", "space_group": "Pnma", "share_of_atoms": 0.5, "formation_energy_eV_per_atom": -2.314, "structure_is_by_analogy": true}, {"formula": "CeU2S5", "space_group": "Pna2_1", "share_of_atoms": 0.5, "formation_energy_eV_per_atom": -2.084, "structure_is_from": "the Materials Project"}], "energy_above_that_mixture_meV_per_atom": -42}, "notes_on_the_results": {"notes": ["Through its 8 S, Ce shares faces with 4 Ce, edges with 1 Ce and 4 U, and corners with 6 Ce and 2 U. Through its 7 S, U shares edges with 8 Ce and 2 U, and corners with 4 Ce.", "The relaxed crystal is itself among the listed phases, one from the Materials Project, and the Materials Project or the COD lists a sample in its space group.", "The band gap is direct, at Γ. Both edges of the gap belong to the majority spin. r²SCAN puts the filled 5f levels of uranium too high and the empty ones too low, so the real gap may be much wider than r²SCAN's.", "With spin–orbit coupling it has no gap, as the valence and conduction bands, of both spins together, touch."]}, "run_times": {"relaxation_and_ground_state": ["The learned potential PET-OMat, first guess at the structure, which DFT may not use (32 atoms): 16 s on 4 vCPUs (AMD EPYC).", "r²SCAN single point, 30 runs (spin-polarised): from 3.0 min (32 atoms, 24 k-points, light settings) to 39 min (32 atoms, 72 k-points) on 16 vCPUs (AMD EPYC), summing to 6.3 h.", "r²SCAN single point (32 atoms, 64 k-points, spin-polarised): 13 min on 32 vCPUs (AMD EPYC).", "r²SCAN single point (32 atoms, 24 k-points, light settings): 2.6 min on 4 vCPUs (AMD EPYC).", "r²SCAN relaxation, with its SCF unconverged, 9 runs (32 atoms, spin-polarised): from 3.2 min (24 k-points) to 20 min (60 k-points) on 16 vCPUs (AMD EPYC), summing to 86 min.", "r²SCAN relaxation, 4 runs (32 atoms, spin-polarised): from 18 min (72 k-points, 2 steps) to 83 min (72 k-points, 11 steps) on 32 vCPUs (AMD EPYC), summing to 3.4 h.", "r²SCAN relaxation, 5 runs (32 atoms, 24 k-points, spin-polarised): from 29 min (5 steps) to 1.7 h (8 steps) on 16 vCPUs (AMD EPYC), summing to 4.7 h.", "r²SCAN single point, with its SCF unconverged, 3 runs (32 atoms, spin-polarised): from 3.7 min (24 k-points, light settings) to 8.8 min (64 k-points) on 16 vCPUs (AMD EPYC), summing to 18 min.", "r²SCAN single point with band energies, 4 runs (32 atoms, spin-polarised): from 8.8 min (24 k-points, bands at 14 k-points) to 23 min (72 k-points, bands at 66 k-points) on 16 vCPUs (AMD EPYC), summing to 75 min.", "r²SCAN single point with band energies, 2 runs (32 atoms, 72 k-points, spin-polarised): 18 min (bands at 66 k-points) and 19 min (bands at 4 k-points) on 32 vCPUs (AMD EPYC).", "r²SCAN+SOC single point with band energies (32 atoms, 24 k-points, bands at 14 k-points): 98 min on 16 vCPUs (AMD EPYC).", "Together these used 384 vCPU-hours."]}}